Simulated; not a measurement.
{"formula": "FrLi2Te2", "space_group": "P4/nmm", "property": "band gap", "method": {"name": "HSE06, without phonons or spin–orbit coupling, but for the values that name the coupling", "program": "dft", "known_error": "In our tests HSE06 closed several narrow gaps, of up to 0.3 eV, and an optical one of 0.75 eV. A zero can also be false where the real crystal has a lower symmetry."}, "notes": ["The calculation keeps the crystal's symmetry, so it could miss a gap that needs orbitals or charges to order, or atoms to pair.", "The remaining notes are on the crystal's structure and ground state.", "Nearly all the compounds of Fr from which the hull is built are copies of like elements' compounds, so a missing competing phase is likelier than usual."], "values": {"band_gap_eV": 0.0, "band_gap_with_spin_orbit_eV": 0.0}, "structure": {"origin_choice": 2, "cell": {"a": 5.051, "c": 11.731}, "sites": [["Fr", "2c", 0.25, 0.25, 0.2401], ["Li", "2a", 0.75, 0.25, 0], ["Li", "2c", 0.25, 0.25, 0.6354], ["Te", "2b", 0.75, 0.25, 0.5], ["Te", "2c", 0.25, 0.25, 0.8783]], "relaxed_in": "r²SCAN+rVV10", "starting_structure": "a guess, made by putting other elements into another crystal's structure, with its cell estimated from like compounds, by learned potentials and a fit to DFT's volumes"}, "ground_state": {"method": "r²SCAN+rVV10", "program": "dft", "energy_above_hull_meV_per_atom": 57, "band_gap_eV": 0.0, "band_gap_with_spin_orbit_eV": 0.0, "magnetic_order": "none"}, "notes_on_the_results": {"notes": ["When HSE06 is made self-consistent with spin–orbit coupling, there is still no gap."]}, "run_times": {"this_property": ["HSE06 single point (10 atoms, 64 k-points): 21 s on 16 vCPUs (Intel Xeon).", "r²SCAN+SOC single point with band energies (10 atoms, 100 k-points, with a search for the band edges over many further k-points): 4.6 min on 16 vCPUs (Intel Xeon).", "HSE06+SOC single point with band energies (10 atoms, 64 k-points, bands at 1 k-point): 1.8 h on 32 vCPUs (Intel Xeon).", "r²SCAN single point, 2 runs (10 atoms): 10 s (32 k-points) and 29 s (294 k-points) on 4 vCPUs (Intel Xeon).", "r²SCAN single point with band energies (10 atoms, 144 k-points, bands at 91 k-points): 16 s on 16 vCPUs (Intel Xeon).", "Together these used 59 vCPU-hours."]}}